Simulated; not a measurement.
{"series": "The resistance of grain boundaries in Nb (bcc): symmetric tilt about [11-2]", "what_changes": "the tilt angle, which is 0° on (1-10). A member keeps its usual name, which may be another description of the same boundary.", "about": "These values are gathered from the members' own records, and the series may have further members that aren't given here. A pair of members is compared in the methods that have both. The methods disagree on it if two put it in opposite orders, each by more than any stated margin, and it's otherwise too close to tell if one is within that margin. Signs are counted likewise. A percentage is null where the mean size is within the margin. Agreement between methods doesn't show that they're right.", "quantities": [{"quantity": "the specific resistance at 300 K, in fΩ m²", "methods_and_checks": ["Landauer transmission from plane-wave DFT, in r²SCAN, PBEsol and LAK (the meta-GGA of Lebeda, Aschebrock and Kümmel), across one flat, ordered boundary that r²SCAN relaxed from potentials' proposals. The resistance leaves out the perfect crystals' ballistic one. This method missed its lab check. As a share of what measured polycrystals show for each boundary crossed, which is itself uncertain by up to twofold, the median resistance of clean coincidence boundaries was about 90% in Al, 20% in Cu and 20% in Ni. Against less certain measurements it was about 50% in Au and 80% in Mo. Aluminium's coherent twin resisted 9 times as much as in its one measurement, in each of two programs. Earlier studies by this method missed too, as real boundaries in bulk metals resisted more than the calculated ones."], "members": [{"member": "Σ55 (9-52)[11-2] symmetric tilt boundary, at 38.6°", "r²SCAN": 0.65, "PBEsol": 0.629, "LAK": 0.675}, {"member": "Σ21 (4-21)[11-2] symmetric tilt boundary, at 44.4°", "r²SCAN": 0.575, "PBEsol": 0.555, "LAK": 0.6}, {"member": "Σ31 (7-32)[11-2] symmetric tilt boundary, at 52.2°", "r²SCAN": 0.53, "PBEsol": 0.513, "LAK": 0.552}, {"member": "Σ11 (113)[1-10] symmetric tilt boundary, at 63.0°", "r²SCAN": 0.605, "PBEsol": 0.585, "LAK": 0.624}, {"member": "Σ15 (5-12)[11-2] symmetric tilt boundary, at 78.5°", "r²SCAN": 0.589, "PBEsol": 0.573, "LAK": 0.607}, {"member": "Σ49 (9-14)[11-2] symmetric tilt boundary, at 88.8°", "note": "Few or none of the search's random starts led straight to this form, so a lower one may well exist.", "r²SCAN": 0.787, "PBEsol": 0.753, "LAK": 0.825}, {"member": "Σ5 (210)[001] symmetric tilt boundary, at 101.5°", "r²SCAN": 0.52, "PBEsol": 0.502, "LAK": 0.54}, {"member": "Σ33 (714)[11-2] symmetric tilt boundary, at 117.0°", "r²SCAN": 0.596, "PBEsol": 0.576, "LAK": 0.618}, {"member": "Σ7 (321)[-111] symmetric tilt boundary, at 135.6°", "r²SCAN": 0.631, "PBEsol": 0.604, "LAK": 0.662}, {"member": "Σ29 (423)[11-2] symmetric tilt boundary, at 149.6°", "note": "In the transmission's longer slab r²SCAN leaves a force of 0.13 eV/Å on a relaxed atom.", "r²SCAN": 0.563, "PBEsol": 0.543, "LAK": 0.587}, {"member": "Σ25 (534)[11-2] symmetric tilt boundary, at 156.9°", "note": "The bicrystal in which it was searched was distorted even in its grains' middles, so thicker grains may have another form. An atom moved by 0.3 Å in the last relaxation, so this form differs from the bicrystal's. In the transmission's longer slab r²SCAN leaves a force of 0.12 eV/Å on a relaxed atom.", "r²SCAN": 0.596, "PBEsol": 0.575, "LAK": 0.62}, {"member": "Σ55 (756)[11-2] symmetric tilt boundary, at 164.5°", "note": "In the transmission's longer slab r²SCAN leaves a force of 0.12 eV/Å on a relaxed atom.", "r²SCAN": 0.496, "PBEsol": 0.484, "LAK": 0.514}, {"member": "Σ3 (111)[1-10] symmetric tilt boundary, at 180.0°", "note": "In the transmission's longer slab r²SCAN leaves a force of 0.12 eV/Å on a relaxed atom.", "r²SCAN": 0.434, "PBEsol": 0.424, "LAK": 0.449}], "agreement": {"margin": 0.02, "all methods": {"on_each_member's_sign": {"agree": 13, "disagree": 0}, "on_each_pair's_order": {"agree": 63, "disagree": 0, "too_close_to_tell": 15}}, "PBEsol against r²SCAN": {"on_each_member's_sign": {"agree": 13, "disagree": 0}, "on_each_pair's_order": {"agree": 65, "disagree": 0, "too_close_to_tell": 13}, "mean_difference": -0.0197, "mean_absolute_difference_as_percent_of_the_mean_size": 3.4, "mean_absolute_difference_in_changes_between_members_as_percent_of_their_mean_size": 7.0}, "LAK against r²SCAN": {"on_each_member's_sign": {"agree": 13, "disagree": 0}, "on_each_pair's_order": {"agree": 65, "disagree": 0, "too_close_to_tell": 13}, "mean_difference": 0.0232, "mean_absolute_difference_as_percent_of_the_mean_size": 4.0, "mean_absolute_difference_in_changes_between_members_as_percent_of_their_mean_size": 7.1}}}]}